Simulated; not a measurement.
{"formula": "CsGeBr3", "space_group": "Pm-3m", "property": "point defect", "of": {"defect": "Br vacancy"}, "method": {"name": "HSE06 supercell at one k-point, with the atoms held where r²SCAN+rVV10 left them after a search in PBEsol, and corrected for its size", "program": "VASP 6.6.1, with our DFT code for the band gap and the permittivities, our DFT code for the step to the valence-band top, and pydefect 0.10.1 for the correction", "known_error": "Seven anion vacancies' levels were 0.5 eV from measured ones on average. Any check of this hybrid's levels against measurement, here or in the notes, used r²SCAN's step from the supercell's highest filled level to the valence-band top. None was repeated with the hybrid's own step, which is used here. That step is calculated in our DFT code, and is taken to be the same in VASP."}, "notes": ["Only the nearest neighbours are listed, so longer bonds may be left out.", "The remaining notes are on the crystal's structure and ground state.", "A real form can lie above another if it is made at high pressure or temperature. DFT can also misrank two forms, as r²SCAN puts rutile above anatase, and hcp Co above bcc."], "caution": "Some of these results are doubtful; see the notes after them.", "structure": {"cell": {"a": 5.493}, "sites": [["Cs", "1a", 0, 0, 0], ["Ge", "1b", 0.5, 0.5, 0.5], ["Br", "3c", 0, 0.5, 0.5]], "relaxed_in": "r²SCAN+rVV10", "starting_structure": "a calculated one from the Materials Project"}, "values": {"host_band_gap_eV": 0.88, "stable_charges": [1, -1], "transition_levels": [{"charges": "+1/-1", "above_valence_band_eV": 0.66, "below_conduction_band_eV": 0.21}]}, "ground_state": {"method": "r²SCAN+rVV10", "program": "our DFT code", "energy_above_hull_meV_per_atom": 8, "magnetic_order": "none"}, "notes_on_the_results": {"notes": ["By its imaginary polar vibration the perfect crystal would distort at 0 K, and these numbers are for the undistorted form.", "Charges from +1 to −1 were calculated, in a supercell of 50 atoms whose images lie 12.3 Å apart. There, at one mean-value k-point, away from Γ, VASP relaxed eight defect structures with PBEsol, and then, with r²SCAN+rVV10, the best at each charge that the defect held. A relaxation stops, often at its first step in the second functional, once it is predicted to gain under 4 meV more in the first or 8 meV in the second, and that gain is counted. One that runs out of steps may have up to 50 meV left. The size correction (after Kumagai and Oba) uses a static permittivity taken as over 200. In our DFT code's perturbation theory with r²SCAN a polar vibration is imaginary, at 102i cm⁻¹, so the crystal has no static permittivity of its own, and that vibration is taken as real and very soft.", "VASP then ran HSE06 on three of the defect's structures and on the perfect cell, with the atoms held. Those are the states that were stable in r²SCAN or might become so, and the hybrid hasn't tested any other charge. The valence-band top is the perfect cell's highest level, moved by HSE06's own step from its k-point to the true top, and the gap of 0.9 eV is HSE06's by our DFT code. The step from the perfect cell's highest filled level to the valence-band top is 0.96 eV, by two HSE06 runs in our DFT code on r²SCAN+rVV10's structures: the perfect supercell at its one k-point, and the crystal's own cell on a k-mesh. Having only one k-point shifts that level, usually downwards through the exact exchange, and counting the step from it cancels that error.", "As the Fermi level rises through the gap, the defect's charge goes from +1 to −1. (+1/−1) lies 0.66 eV above the valence-band top and 0.21 eV below the conduction-band bottom. It takes more than one electron at once (negative U), and there the charge 0 lies 0.21 eV higher by a hydrogen-like estimate.", "Counting from the valence-band top, the study from r²SCAN+rVV10's energies, in the same gap, has (+1/−1) at 0.55 eV.", "At a charge of +1, its 2 nearest Ge (at first 2.75 Å away) move by under 0.05 Å on average. At a charge of −1, one Ge atom nearby moves 1.4 Å towards the site, and then has 2 Br at 2.52 Å and 1 Ge at 2.80 Å, while one other Ge atom moves 1.3 Å towards the site.", "The remaining notes are on the crystal's structure and ground state.", "The crystal lies 8 meV per atom above another structure of this formula, one from the Materials Project in space group R3m.", "At its size, the gap in r²SCAN+rVV10 is typically 20 to 40% too narrow, by our tests, and can be under half the real one."]}, "run_times": {"this_property": ["Our DFT code, r²SCAN single point, 2 runs (5 atoms): 6 s (54 k-points) and 6 s (256 k-points) on 4 vCPUs (AMD EPYC).", "Our DFT code, r²SCAN single point with band energies, 2 runs (5 atoms, 128 k-points): 4 s (bands at 2 k-points) and 7 s (bands at 48 k-points) on 4 vCPUs (AMD EPYC).", "Our DFT code, HSE06 single point with band energies (5 atoms, 5×5×5 k-mesh, bands at 1 k-point): 19 s on 16 vCPUs (AMD EPYC).", "Our DFT code, r²SCAN single point with band energies (5 atoms, 108 k-points, bands at 4 k-points): 6 s on 4 vCPUs (Intel Xeon).", "Our DFT code, r²SCAN DFPT Γ-point phonons, permittivity and Born charges with their ground state (5 atoms, 256 k-points, 11×11×11 k-mesh for the density and further k-points of its own for the field's response): 29 s on 16 vCPUs (AMD EPYC).", "pydefect, finite-size charge corrections, 9 runs: 2 s each on 4 vCPUs (AMD EPYC), summing to 18 s.", "Our DFT code, HSE06 single point of the perfect supercell for the step to the valence-band top (50 atoms, 1 k-point): 28 s on 16 vCPUs (Intel Xeon).", "Our DFT code, HSE06 single point with band edges for the step to the valence-band top (5 atoms, 125 k-points): 14 s on 16 vCPUs (Intel Xeon).", "Its runs, timed or not, include those on the perfect crystal, and the semilocal search for the defect's structures."]}}